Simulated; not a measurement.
{"formula": "La4RuPt", "space_group": "C2/c", "property": "electric field gradients and quadrupole couplings", "method": {"name": "r²SCAN", "program": "dft", "known_error": "These runs use's own PAW data, which differ from the ground state's."}, "notes": ["The gradients are for atoms at rest. Vzz is the tensor's principal value of largest size. A coupling is the size of eQVzz/h, for the isotope's tabulated quadrupole moment Q (Stone, IAEA, INDC(NDS)-0833, 2021). A site's number counts its element's sites in the structure's order.", "Spin–orbit coupling is left out, which can move the gradients at and beside Pt. In our tests it moved some heavy elements' by next to nothing, and Bi's in Bi₂Se₃ by over half.", "We haven't compared a gradient at Pt with measurement, so the known error doesn't cover it."], "caution": "Some of these results are doubtful; see the notes after them.", "values": {"sites": {"La1": {"Vzz_1e21_V_per_m2": 8.51, "asymmetry": 0.35, "isotope": "139La", "quadrupole_coupling_size_MHz": 42.4, "highest_NQR_line_MHz": 8.96}, "La2": {"Vzz_1e21_V_per_m2": 6.15, "asymmetry": 0.62, "isotope": "139La", "quadrupole_coupling_size_MHz": 30.6, "highest_NQR_line_MHz": 6.3}, "Ru": {"Vzz_1e21_V_per_m2": -19.2, "asymmetry": 0.55, "isotope": "101Ru", "quadrupole_coupling_size_MHz": 214, "highest_NQR_line_MHz": 60.9}, "Pt": {"Vzz_1e21_V_per_m2": -12.9, "asymmetry": 0.59, "Vzz_axis": "at 80° to its shortest bond (to La)"}}}, "structure": {"cell": {"a": 15.73, "b": 7.173, "c": 7.201, "beta": 115.11}, "sites": [["La", "8f", 0.121, 0.0455, 0.0515], ["La", "8f", 0.1288, 0.4544, 0.6517], ["Ru", "4c", 0.25, 0.25, 0], ["Pt", "4e", 0, 0.2607, 0.25]], "relaxed_in": "r²SCAN", "starting_structure": "a calculated one from the Alexandria database"}, "ground_state": {"method": "r²SCAN", "program": "dft", "energy_above_hull_meV_per_atom": 38, "magnetic_order": "none"}, "notes_on_the_results": {"notes": ["By Löwdin's projections in the DFT code, Pt's d orbitals hold 8.97 electrons, and dxy + dx²−y² − (dxz + dyz)/2 − dz² is −0.01, with z along the axis of Vzz. These counts move charge from anions to cations, so they compare only between sites with like neighbours, and to about 0.03 electron. A positive imbalance makes Vzz more positive, but uneven p orbitals, which aren't counted, often outweigh it.", "The gradient at Pt is what is left of large parts that cancel.", "At La1, La2 and Ru, a coarser mesh of k-points may change the gradient by up to a quarter, or by 0.04 × 10²¹ V/m² where it is small."]}, "run_times": {"this_property": ["r²SCAN single point with electric field gradients (12 atoms, 567 k-points): 37 s on 16 vCPUs (Intel Xeon).", "r²SCAN single point with electric field gradients on a coarser k-mesh as a check (12 atoms, 245 k-points): 53 s on 4 vCPUs (Intel Xeon).", "r²SCAN single point (12 atoms, 245 k-points): 40 s on 16 vCPUs (Intel Xeon).", "Together these used 24 vCPU-minutes."]}}